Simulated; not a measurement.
{"formula": "RhAs2", "space_group": "P2_1/c", "property": "phonon spectrum", "method": {"name": "harmonic phonons by finite displacements in r²SCAN", "program": "Our DFT code for the forces and phonopy 4.13 for the interpolation, with our own scripts for the force constants and sums", "known_error": "In our tests of r²SCAN on insulators without moments, the highest optical frequency at Γ, without any longitudinal shift, was typically 1.3% from the measured one (91 crystals) and the entropy at 298 K 1.2% (62), with nine in ten within about 6 and 4%, but one soft polar mode was 30% too low."}, "notes": ["The force constants are from frozen waves at 8 distinct wavevectors, on a superlattice that is at least 12 Å across.", "The LO–TO splitting is from Born charges and ε∞ found by perturbation theory in our DFT code with r²SCAN.", "The optical frequencies at Γ are without the shift of the longitudinal modes.", "The sums over the modes are given whether or not the crystal survives to each temperature, and leave out anharmonicity and thermal expansion.", "An instability between the calculated wavevectors could be missed, as could a weak one to a uniform strain.", "The Debye temperature is that of a Debye spectrum with the same mean frequency, and can lie far from the usual one, which rests on the sound waves.", "The dispersion's lines are in the reciprocal axes of the conventional cell, and run from Γ up to the wave that doubles the primitive cell. A point with * is interpolated, which is least sure for the lowest branches, and can make a real mode imaginary. At ζ = 0 the longitudinal modes have their shift for that direction.", "Wavevectors q are in the reciprocal axes of the conventional cell."], "caution": "The crystal's structure or ground state is in some doubt; see the notes after the results.", "values": {"has_imaginary_modes": false, "highest_frequency_cm-1": 298, "optical_frequencies_at_gamma_cm-1": [103, 104, 132, 134, 135, 139, 166, 178, 179, 185, 187, 188, 207, 209, 210, 218, 222, 223, 223, 230, 236, 238, 240, 241, 251, 254, 254, 254, 272, 274, 284, 289, 295], "highest_longitudinal_frequency_at_gamma_cm-1": 298, "frequencies_at_zone_boundary_cm-1": {"q = (1/2, 0, 0)": [64, 81, 85, 87, 139, 152, 152, 152, 155, 161, 161, 163, 174, 176, 179, 183, 208, 211, 211, 213, 220, 228, 234, 245, 250, 252, 253, 253, 258, 262, 267, 267, 281, 289, 292, 294], "q = (0, 0, 1/2)": [74, 74, 86, 86, 142, 142, 154, 154, 159, 159, 161, 161, 170, 170, 185, 185, 209, 209, 215, 215, 228, 228, 237, 237, 240, 240, 257, 257, 262, 262, 269, 269, 282, 282, 293, 293], "q = (0, 1/2, 0)": [80, 80, 95, 95, 134, 134, 137, 137, 157, 157, 170, 170, 178, 178, 179, 179, 191, 191, 218, 218, 231, 231, 236, 236, 243, 243, 252, 252, 261, 261, 268, 268, 286, 286, 291, 291], "q = (1/2, 0, 1/2)": [103, 103, 111, 111, 122, 122, 154, 154, 164, 164, 168, 168, 176, 176, 181, 181, 192, 192, 206, 206, 222, 222, 230, 230, 246, 246, 254, 254, 258, 258, 277, 277, 281, 281, 294, 294], "q = (1/2, 1/2, 1/2)": [108, 108, 120, 120, 134, 134, 140, 140, 152, 152, 166, 166, 182, 182, 185, 185, 201, 201, 220, 220, 220, 220, 232, 232, 232, 232, 246, 246, 265, 265, 279, 279, 286, 286, 295, 295], "q = (1/2, 1/2, 0)": [109, 109, 120, 120, 129, 129, 138, 138, 156, 156, 158, 158, 174, 174, 188, 188, 204, 204, 210, 210, 230, 230, 236, 236, 242, 242, 258, 258, 269, 269, 271, 271, 284, 284, 292, 292], "q = (0, 1/2, 1/2)": [109, 109, 116, 116, 130, 130, 137, 137, 154, 154, 158, 158, 182, 182, 184, 184, 207, 207, 208, 208, 231, 231, 233, 233, 241, 241, 258, 258, 269, 269, 274, 274, 284, 284, 290, 290]}, "dispersion_cm-1": {"(ζ, 0, 0)": {"ζ = 0": [0, 0, 0, 103, 104, 132, 134, 135, 139, 166, 178, 181, 185, 187, 188, 208, 209, 210, 218, 222, 223, 224, 230, 238, 240, 241, 251, 252, 254, 255, 267, 272, 274, 288, 289, 295], "ζ = 1/4*": [39, 46, 83, 101, 105, 135, 138, 143, 144, 168, 173, 177, 180, 180, 185, 203, 209, 209, 210, 212, 223, 228, 236, 240, 245, 246, 251, 253, 258, 259, 263, 271, 278, 289, 290, 295], "ζ = 1/2": [64, 81, 85, 87, 139, 152, 152, 152, 155, 161, 161, 163, 174, 176, 179, 183, 208, 211, 211, 213, 220, 228, 234, 245, 250, 252, 253, 253, 258, 262, 267, 267, 281, 289, 292, 294]}, "(0, ζ, 0)": {"ζ = 0": [0, 0, 0, 103, 104, 132, 134, 135, 144, 166, 178, 179, 185, 187, 188, 207, 210, 210, 218, 223, 223, 225, 230, 236, 238, 240, 246, 251, 254, 254, 256, 272, 274, 284, 295, 297], "ζ = 1/4*": [40, 52, 83, 113, 114, 118, 133, 139, 141, 167, 175, 177, 178, 181, 188, 197, 199, 206, 212, 221, 225, 232, 233, 235, 238, 244, 248, 251, 258, 260, 261, 271, 277, 284, 294, 295], "ζ = 1/2": [80, 80, 95, 95, 134, 134, 137, 137, 157, 157, 170, 170, 178, 178, 179, 179, 191, 191, 218, 218, 231, 231, 236, 236, 243, 243, 252, 252, 261, 261, 268, 268, 286, 286, 291, 291]}, "(0, 0, ζ)": {"ζ = 0": [0, 0, 0, 103, 104, 132, 134, 135, 139, 166, 178, 180, 185, 187, 188, 209, 210, 210, 218, 222, 223, 228, 230, 238, 240, 241, 251, 252, 254, 255, 259, 272, 274, 289, 295, 295], "ζ = 1/4*": [42, 48, 85, 97, 107, 134, 138, 143, 145, 168, 172, 173, 176, 183, 192, 200, 205, 208, 216, 223, 224, 232, 232, 237, 239, 242, 255, 256, 258, 259, 261, 272, 277, 288, 293, 294], "ζ = 1/2": [74, 74, 86, 86, 142, 142, 154, 154, 159, 159, 161, 161, 170, 170, 185, 185, 209, 209, 215, 215, 228, 228, 237, 237, 240, 240, 257, 257, 262, 262, 269, 269, 282, 282, 293, 293]}}, "density_of_states": {"bin_width_cm-1": 20, "percent_of_modes": [0, 0, 1, 1, 3, 6, 7, 8, 12, 9, 8, 14, 11, 11, 10]}, "mean_frequency_cm-1": 202, "mean_frequency_by_element_cm-1": {"Rh": 200, "As": 203}, "debye_temperature_of_the_mean_frequency_K": 387, "widest_gap_cm-1": 0, "zero_point_energy_meV_per_atom": 37.5, "vibrational_free_energy_meV_per_atom": {"50 K": 37, "100 K": 35, "200 K": 21, "298 K": -3, "600 K": -120, "1000 K": -334}, "vibrational_entropy_J_per_K_mol_atoms": {"50 K": 1.5, "100 K": 7.2, "200 K": 19.3, "298 K": 28.1, "600 K": 44.7, "1000 K": 57.3}, "isochoric_heat_capacity_J_per_K_mol_atoms": {"50 K": 4.1, "100 K": 13.1, "200 K": 20.8, "298 K": 22.9, "600 K": 24.4, "1000 K": 24.8}, "isochoric_specific_heat_at_298_K_J_per_g_K": 0.272, "mean_on_site_force_constant_N_per_m": {"Rh": 263, "As": 198}, "rms_displacement_along_one_axis_at_298_K_Å": {"Rh": 0.055, "As": 0.063}, "rms_displacement_along_one_axis_at_0_K_Å": {"Rh": 0.031, "As": 0.036}, "rms_displacement_by_axis_at_298_K_Å": {"Rh": {"a": 0.056, "b": 0.054, "c": 0.055}, "As": {"a": 0.063, "b": 0.06, "c": 0.062}}}, "structure": {"cell": {"a": 6.092, "b": 6.106, "c": 6.178, "beta": 114.17}, "sites": [["Rh", "4e", 0.2278, 0.0009, 0.2114], ["As", "4e", 0.1614, 0.1291, 0.8182], ["As", "4e", 0.3434, 0.6274, 0.1311]], "relaxed_in": "r²SCAN", "starting_structure": "a calculated one from the Materials Project"}, "ground_state": {"method": "r²SCAN", "program": "our DFT code", "energy_above_hull_meV_per_atom": 0, "magnetic_order": "none"}, "notes_on_the_results": {"notes": ["The zone's boundary is listed only where a wave doubles the cell. The softest mode there has 63% of its kinetic energy on As and 37% on Rh, and moves the atoms mostly along c. As moves furthest.", "The spectrum has no gap wider than 6 cm⁻¹.", "The remaining notes are on the crystal's structure and ground state.", "An estimate puts this formula's other structure higher. It rests on a stored DFT result in ABINIT's r²SCAN, shifted by a fit to the scale of our DFT code's r²SCAN. Only the shift depends on a structure that a learned potential relaxed.", "In r²SCAN, a gap as narrow as this crystal's is often half the real one, or less."]}, "run_times": {"this_property": ["Our DFT code, r²SCAN single point, 82 runs: from 16 s (12 atoms, 256 k-points) to 1.9 min (24 atoms, 128 k-points) on 16 vCPUs (AMD EPYC), summing to 82 min.", "Our DFT code, r²SCAN DFPT permittivity and Born charges with their ground state (12 atoms, 180 k-points, further k-points of its own for the field's response): 3.2 min on 16 vCPUs (AMD EPYC).", "phonopy, phonon spectrum and thermal properties from given force constants (12 atoms): 3 s on 4 vCPUs (AMD EPYC).", "phonopy, phonon density of states from given force constants (12 atoms): 2 s on 4 vCPUs (AMD EPYC).", "phonopy, phonon dispersion from given force constants (12 atoms): 1 s on 4 vCPUs (AMD EPYC).", "Together these used 23 vCPU-hours."]}}